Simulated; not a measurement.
{"formula": "Na2CdCoO4", "space_group": "I-4", "property": "refractive index and optical absorption", "method": {"name": "r²SCAN+U by independent particles, moved to HSE06's gap, without excitons, local fields, phonons or spin–orbit coupling", "program": "dft", "known_error": "We have no test on magnets, and in our tests on 54 other crystals with direct gaps over 1.2 eV, it missed the refractive index measured below the gap by 3% on average."}, "notes": ["In a magnet one shift for all transitions is crude, and those within an ion's own shell, which colour many such crystals, are missing.", "The onsets share the error of HSE06's gap. In our tests on 44 magnetic insulators of 3d metals, HSE06 missed the measured gap, mostly an edge of absorption, by 0.7 eV on average, and was usually too wide.", "The remaining notes are on the crystal's structure and ground state.", "In our tests on oxides, the gap in r²SCAN with a U missed measured ones by 0.5 eV on average, and was about as often too wide as too narrow.", "r²SCAN+U can choose the wrong magnetic order, or give one to a crystal that really has none."], "values": {"refractive_index_at_long_wavelengths": 2.12, "electronic_permittivity": 4.5, "refractive_index_at_589_nm": 2.34, "refractive_index_at_589_nm_by_polarisation": {"across c": 2.48, "along c": 2.02}, "birefringence_at_long_wavelengths": 0.367, "birefringence_at_589_nm": 0.468, "abbe_number": null, "onset_of_direct_absorption_at_1_per_μm_eV": 2.59, "onset_above_band_gap_eV": 0.09, "onset_of_direct_absorption_at_10_per_μm_eV": 2.84, "direct_absorption_at_589_nm_per_μm": 0, "efficiency_of_an_ideal_solar_cell_0.5_μm_thick_by_direct_absorption_percent": 10.6}, "structure": {"cell": {"a": 5.544, "c": 6.731}, "sites": [["Na", "2a", 0, 0, 0], ["Na", "2c", 0, 0.5, 0.25], ["Cd", "2b", 0, 0, 0.5], ["Co", "2d", 0, 0.5, 0.75], ["O", "8g", 0.2038, 0.2726, 0.6685]], "relaxed_in": "r²SCAN+U (U = 2.3 eV on Co)", "starting_structure": "a calculated one from the Alexandria database"}, "ground_state": {"method": "r²SCAN+U", "program": "dft", "energy_above_hull_meV_per_atom": 109, "magnetic_order": "antiferromagnetic"}, "notes_on_the_results": {"notes": ["Every transition is moved up by 1.16 eV, which makes the least direct gap 2.53 eV, as in HSE06. The band gap in HSE06 is 2.50 eV, and without phonons nothing is absorbed between the two.", "The transition across r²SCAN+U's least direct gap is forbidden or nearly so: its Kane energy 2|p|²/m is under 0.01 eV. The first transition at that point whose mean Kane energy is 1 eV or more lies 1.95 eV higher.", "The polarisations' onsets lie close together: their spread, from where one reaches 1 per μm to where all do, is 0.04 eV.", "Up to 10 eV, the mean ε₂, smoothed by 0.1 eV, has peaks of 5.6 at 3.2 eV, 3.3 at 4.8 eV, 4.5 at 6.2 eV and 1.8 at 9.4 eV.", "The mean index rises by 0.3548 from 656 to 486 nm, for an Abbe number of 3.8, which doesn't count, since the crystal absorbs at or near those wavelengths.", "Sunlight (AM1.5G) offers 6.2 mA/cm² above the band gap of 2.50 eV, of which a film 500 nm thick on a mirror, with no reflection at its front, absorbs 5.3. With only the radiative loss of a perfect absorber with that gap, a film's efficiency would be 10.6%."]}, "run_times": {"this_property": ["HSE06 single point with band energies (32 atoms, 16 k-points, bands at 3 k-points, spin-polarised): 2.4 min on 16 vCPUs (Intel Xeon).", "r²SCAN+U single point with independent-particle optics (32 atoms, 128 k-points, 269 bands, k·p interpolation between the k-points, spin-polarised): 3.3 min on 16 vCPUs (Intel Xeon).", "r²SCAN+U single point with independent-particle optics (32 atoms, 128 k-points, 1 k-point for the optics, 61 empty bands, spin-polarised): 1.9 min on 16 vCPUs (Intel Xeon).", "Together these used 2.0 vCPU-hours."]}}